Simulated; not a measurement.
{"formula": "Bi", "space_group": "C2/m", "property": "lattice thermal conductivity", "of": {"temperature_K": 300}, "method": {"name": "harmonic phonons by finite displacements in r²SCAN+rVV10", "program": "Our DFT code for the forces and phonopy 4.13 for the interpolation, with our own scripts for the force constants and sums", "known_error": "In our tests of r²SCAN, 11 of 136 crystals with a measured structure had an imaginary mode, and in 7 crystals whose lowest mode was at 20i to 73i cm⁻¹, VASP's lay within 9 cm⁻¹ of it."}, "notes": ["The electrons are smeared by 0.15 eV, which weakens any anomaly that comes from the Fermi surface.", "In a metal an imaginary mode can depend on the functional: in our test on a compound without moments, one of about 70i cm⁻¹ in r²SCAN was a real 75 in PBEsol.", "The k-points can move a metal's low modes far: in our tests a denser mesh raised one by half in one metal, and made a large imaginary one real in another.", "Wavevectors q are in the reciprocal axes of the conventional cell.", "The vibrations are calculated without spin–orbit coupling, which can shift them with such heavy atoms."], "caution": "Some of these results are doubtful; see the notes after them.", "structure": {"cell": {"a": 6.79, "b": 6.233, "c": 3.318, "beta": 109.23}, "sites": [["Bi", "4i", 0.2411, 0, 0.1223]], "relaxed_in": "r²SCAN+rVV10", "starting_structure": "a calculated one from the Materials Project"}, "values": {"conductivity_W_per_m_K": null}, "ground_state": {"method": "r²SCAN+rVV10", "program": "our DFT code", "energy_above_hull_meV_per_atom": 66, "magnetic_order": "none"}, "notes_on_the_results": {"notes": ["No conductivity was calculated, since the Boltzmann equation needs every phonon to be real.", "The imaginary modes weren't calculated again with more k-points, although too few can make one where the bands are steep.", "There are imaginary modes at 1 of the 6 wavevectors that were calculated. The lowest calculated mode is 39i cm⁻¹ at q = (1, 0, 1/2). It moves the atoms mostly along c. So the crystal, as calculated, would distort at 0 K, unless zero-point motion prevents it. Heat can make such a structure stable, which harmonic phonons can't show.", "The remaining notes are on the crystal's structure and ground state.", "Started from a learned potential's guess instead, DFT relaxes the crystal into another form, with space group Pm-3m and 33.80 Å³ per atom, which is 13 meV per atom lower.", "Another structure of this formula, a measured one (COD 9009658) in space group R-3m, lies 66 meV per atom below the crystal."]}, "run_times": {"this_property": ["Our DFT code, r²SCAN+rVV10 single point, 17 runs: from 14 s to 35 s (both of those: 2 atoms, 3,600 k-points) on 16 vCPUs, summing to 7.2 min.", "phonopy, phonon spectrum and thermal properties from given force constants (2 atoms): 2 s on 4 vCPUs (AMD EPYC).", "phonopy, phonon density of states from given force constants (2 atoms): 2 s on 4 vCPUs (AMD EPYC).", "Together these used 1.9 vCPU-hours."]}}